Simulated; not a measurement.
{"formula": "Cs2KMnF6", "space_group": "I4/mmm", "property": "the elastic constants, and the bulk, shear and Young's moduli", "method": {"name": "small strains, starting from the crystal as relaxed in r²SCAN", "program": "our DFT code", "run_in": "r²SCAN", "as_run": ["Our DFT code strained the relaxed crystal, in r²SCAN."], "by_quantity": ["elastic constant C₁₁, elastic constant C₁₂, elastic constant C₁₃, elastic constant C₃₃, elastic constant C₄₄, elastic constant C₆₆: r²SCAN; in the listed cell's axes, as a mean over any domains of the calculated I4/mmm structure"], "in_general": "The cell is strained slightly along each independent direction, its atoms are relaxed, and the elastic constants are read from the stresses, in the ground state's own method and magnetic order. The moduli are Hill's means for a dense polycrystal at 0 K. They say how a perfect crystal gives at first, and nothing of when it yields or breaks. Our DFT code, VASP or ABINIT gives the forces and stresses, and our own scripts fit the constants to them. Outside our DFT code they also relax the atoms, and they correct VASP's stress for its cutoff."}, "notes": ["Our DFT code strained the relaxed crystal, in r²SCAN."], "structure": {"cell": {"a": 6.286, "c": 9.334}, "sites": [["Cs", "4d", 0, 0.5, 0.25], ["K", "2a", 0, 0, 0], ["Mn", "2b", 0, 0, 0.5], ["F", "4e", 0, 0, 0.2742], ["F", "8h", 0.2897, 0.2897, 0]], "relaxed_in": "r²SCAN", "starting_structure": "a calculated one from the Materials Project"}, "values": {"bulk_modulus_in_GPa": 39, "shear_modulus_in_GPa": 19, "Young's_modulus_in_GPa": 48}, "notes_on_the_results": {"notes": ["Elastic constants in GPa (atoms relaxed under strains of about 1%, x along a and y in the plane of a and b): C₁₁ = 63.8, C₁₂ = 34.4, C₁₃ = 20.7, C₃₃ = 73.9, C₄₄ = 15.5, C₆₆ = 23.8.", "A polycrystal, by Hill's mean: bulk modulus 39.2 GPa, shear modulus 18.7 GPa, Young's modulus 48.5 GPa, Poisson's ratio 0.29."]}, "run_times": {"this_calculation": ["Our DFT code, r²SCAN relaxation in a fixed cell for the elastic constants, 5 runs (20 atoms, 75 k-points, spin-polarised): from 7 s (1 step) to 37 s (4 steps) on 16 vCPUs, summing to 2.1 min."]}}